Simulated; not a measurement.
{"title": "Si₂H₆(g) → SiH₃* + SiH₃*, at a threefold atom at the trench's edge and the dimer atom that it bears (bare Ga and bare As) on GaAs(001)-β2(2×4)", "sort": "dissociative adsorption", "process": "epitaxy on GaAs from the vapour, or its doping, pretreatment or contamination", "equation": "Si₂H₆(g) → SiH₃* + SiH₃*", "surface": "GaAs(001)-β2(2×4): two As dimers on top and one in a trench. It is clean. The site is a threefold atom at the trench's edge and the dimer atom that it bears (Ga and As), which are bare. In the equation, * marks a group on the surface.", "molecules": ["disilane"], "series": [{"series": "dissociative adsorption, as the reaction changes (crystal: GaAs; face: (001)-β2(2×4); cover of the other sites: none; at a threefold atom at the trench's edge and the dimer atom that it bears (bare Ga and bare As))", "what_changes": "the reaction", "here": "Si₂H₆(g) → SiH₃* + SiH₃*"}, {"series": "dissociative adsorption, as the site changes (reaction: Si₂H₆(g) → SiH₃* + SiH₃*; crystal: GaAs; face: (001)-β2(2×4); cover of the other sites: none)", "what_changes": "the site", "here": "at a threefold atom at the trench's edge and the dimer atom that it bears (bare Ga and bare As)"}, {"series": "dissociative adsorption, as the crystal changes (reaction: Si₂H₆(g) → SiH₃* + SiH₃*; face: (001)-β2(2×4); cover of the other sites: none; site: a threefold atom at the trench's edge and the dimer atom that it bears)", "what_changes": "the crystal", "here": "GaAs, at a threefold atom at the trench's edge and the dimer atom that it bears (bare Ga and bare As)"}], "method": {"slab": "The slab has 7 atomic layers, and was built at the bulk's r²SCAN+rVV10 lattice constants. Its lowest two layers are held, as is the underside's ending of H on three dangling bonds in four. The top's reconstruction and cover were chosen, and weren't tested against others. For this record DFT relaxed all but the 56 held atoms of the slab's 124 (Ga₄₄As₅₆H₂₄), in a periodic cell of 15.97 by 15.97 Å at 90° (2.55 nm²) that is 25 Å high.", "dft": "Plane-wave PAW DFT in our DFT code, with a cutoff of 510 eV (around which the plane waves fade out), the single k-point (0.25, 0.25), Gaussian smearing of 0.02 eV and a dipole correction. Each gas is one molecule in a box, at the same cutoff. Structures were converged on r²SCAN+rVV10's own forces, to 0.03 eV/Å unless a doubt says otherwise, by our optimiser, in which a learned potential only chooses the next point. Each energy is then a single point with a search for lower electronic states, magnetic ones included. The values in HSE06-D3(BJ), rev-vdW-DF2, RPBE and ωB97M-V are such single points on r²SCAN+rVV10's structures, and not those methods' own minima or saddles. RPBE has no dispersion term, so can put a state that dispersion binds, as it does a large adsorbed molecule, far too high. The values on a finer k-mesh are single points on the same structures. VASP 6.6.1 repeated r²SCAN+rVV10's single points, with its own PAW datasets and a cutoff of 600 eV.", "search": "Paths were searched with the potential PET-MAD (PET-MAD-S 1.6, learned from r²SCAN without spin), with D3(BJ) added. From 2 choices of reacting atoms it relaxed 112 poses with the bonds half made, tried to climb from 20 of them to saddles, and drove the bonds from 10 other starts, and found 12 paths, repeats included. The choices were of these sorts: SiH₃ goes to the Ga atom and SiH₃ to the As atom; SiH₃ goes to the As atom and SiH₃ to the Ga atom. 4 of the lowest paths were then tried in DFT. The record gives one that runs downhill from the gas if there is one, and otherwise the lowest, preferring those without side reactions. Each saddle has a negative curvature in DFT, and was followed down on both sides. A lower path, or another reaction altogether, may exist. Any barrier between the gas and the path's start wasn't searched for in DFT.", "zero_point_terms": "They are harmonic, from the vibrations of 14 atoms at and around the reacting bonds, with all the others held. Each is for r²SCAN+rVV10's own states, and needn't suit a method whose value is between others.", "warnings": "The optimiser's points go through the program's interface for dynamics, which can warn of a trajectory's energy whenever the search jumps to an unrelated structure. A real change of electronic state at a given structure shows against its single point, and is then listed as a doubt."}, "known_errors": ["This sort of step missed our check against measurements. Against 3 measured activation energies of hydrides' and HCl's sticking on Si(001) and Ge(001), with zero-point terms added and the lowest of our mechanisms for each, r²SCAN+rVV10 was off by 0.33 eV on average (98% of their mean size), and too low in each. On the same structures the error was 0.26 eV (77%) in HSE06-D3(BJ), 0.21 eV (62%) in rev-vdW-DF2, 0.19 eV (57%) in RPBE. An apparent activation energy of sticking is only a rough measure of the saddle's energy from the gas.", "In 94 random steps of this kind, a second search with two to four times the tries found a path more than 0.1 eV lower, or one with no barrier, in 6, where barriers averaged 1.0 eV. Six slower ones hadn't ended, and neither search can find a mechanism that wasn't among its routes.", "On our structures, mostly of non-metals, VASP's single points repeated 133 of r²SCAN+rVV10's barriers to 0.008 eV on average (1% of their mean size), and 159 reaction energies to 0.012 eV (1%). A finer k-mesh moved such values by under 0.01 eV on average (under 1%), and by 0.17 eV at most.", "Energies are electronic ones, extrapolated to no smearing, with no zero-point, thermal or entropy terms and no spin–orbit coupling. They hold for this slab and coverage, and the slab's size wasn't varied for this case."], "reacting_bonds": {"site_and_mechanism": "SiH₃ goes to the Ga atom and SiH₃ to the As atom", "bonds_to_form": ["Si125–Ga14", "Si126–As4"], "bonds_to_break": ["Si125–Si126"]}, "outcome": "One saddle was found on the path.", "values": [{"quantity": "barrier", "definition": "The energy of the saddle less that of the adsorbed complex. The path itself starts 0.08 eV above the latter, and no barrier between those two was calculated.", "eV": {"r²SCAN+rVV10": 1.48, "HSE06-D3(BJ)": 1.47, "rev-vdW-DF2": 1.46, "RPBE": 1.31, "ωB97M-V": 1.69, "r²SCAN+rVV10 on a finer k-mesh": 1.48, "r²SCAN+rVV10 in VASP": 1.5}, "agreement": "The slab's 4 methods with dispersion span 0.23 eV, or 16% of r²SCAN+rVV10's value.", "zero_point_term_to_add_eV": {"r²SCAN+rVV10": -0.04}}, {"quantity": "saddle's energy from the gas", "definition": "The energy of the saddle less that of the reactants apart. It's negative where the saddle lies below the gas's level.", "eV": {"r²SCAN+rVV10": 0.89, "HSE06-D3(BJ)": 0.65, "rev-vdW-DF2": 0.96, "RPBE": 1.57, "ωB97M-V": 1.02, "r²SCAN+rVV10 on a finer k-mesh": 0.89, "r²SCAN+rVV10 in VASP": 0.9}, "agreement": "The slab's 4 methods with dispersion agree on the sign, and span 0.37 eV, or 42% of r²SCAN+rVV10's value. RPBE, without dispersion, has the same sign as r²SCAN+rVV10.", "zero_point_term_to_add_eV": {"r²SCAN+rVV10": -0.03}}, {"quantity": "reverse barrier", "definition": "The energy of the saddle less that of the path's end.", "eV": {"r²SCAN+rVV10": 2.01, "HSE06-D3(BJ)": 2.05, "rev-vdW-DF2": 1.89, "RPBE": 1.86, "ωB97M-V": 2.27, "r²SCAN+rVV10 on a finer k-mesh": 2.01, "r²SCAN+rVV10 in VASP": 2.03}, "agreement": "The slab's 4 methods with dispersion span 0.38 eV, or 19% of r²SCAN+rVV10's value.", "zero_point_term_to_add_eV": {"r²SCAN+rVV10": -0.06}}, {"quantity": "largest rise", "definition": "Each method's own largest rise from one state to a later one, between the reactants and the products, among the states that it calculated. In r²SCAN+rVV10 it's from the adsorbed complex to the saddle.", "eV": {"r²SCAN+rVV10": 1.48, "HSE06-D3(BJ)": 1.47, "rev-vdW-DF2": 1.46, "RPBE": 1.57, "ωB97M-V": 1.69, "r²SCAN+rVV10 on a finer k-mesh": 1.48, "r²SCAN+rVV10 in VASP": 1.5}, "agreement": "The slab's 4 methods with dispersion span 0.23 eV, or 16% of r²SCAN+rVV10's value.", "zero_point_term_to_add_eV": {"r²SCAN+rVV10": -0.04}}, {"quantity": "adsorption energy", "definition": "The energy of the adsorbed complex less that of the reactants apart. It's negative where the gas binds, before it reacts. Only places near the reacting sites were searched.", "eV": {"r²SCAN+rVV10": -0.59, "HSE06-D3(BJ)": -0.82, "rev-vdW-DF2": -0.5, "RPBE": 0.26, "ωB97M-V": -0.67, "r²SCAN+rVV10 on a finer k-mesh": -0.59, "r²SCAN+rVV10 in VASP": -0.6}, "agreement": "The slab's 4 methods with dispersion agree on the sign, and span 0.32 eV, or 54% of r²SCAN+rVV10's value. RPBE, without dispersion, has the opposite sign to r²SCAN+rVV10.", "zero_point_term_to_add_eV": {"r²SCAN+rVV10": 0.02}}, {"quantity": "reaction energy", "definition": "The energy of the path's end less that of the reactants apart. It's negative where the step releases energy. The product is the minimum in which this path ends, and may not be the lowest.", "eV": {"r²SCAN+rVV10": -1.12, "HSE06-D3(BJ)": -1.4, "rev-vdW-DF2": -0.93, "RPBE": -0.29, "ωB97M-V": -1.26, "r²SCAN+rVV10 on a finer k-mesh": -1.12, "r²SCAN+rVV10 in VASP": -1.13}, "agreement": "The slab's 4 methods with dispersion agree on the sign, and span 0.47 eV, or 42% of r²SCAN+rVV10's value. RPBE, without dispersion, has the same sign as r²SCAN+rVV10.", "zero_point_term_to_add_eV": {"r²SCAN+rVV10": 0.03}}], "rate_constants": {"about": "log₁₀ of rates in s⁻¹ over one saddle at one site, by harmonic transition-state theory. Each takes its method's energies, and r²SCAN+rVV10's quantum vibrations of the atoms that the zero-point terms cover, with those under 50 cm⁻¹ raised to that. The spread is that of the methods with dispersion. It isn't the whole error, since tunnelling, other paths, anharmonic motion and the other atoms' entropy are left out. None is given where a barrier is too low for the theory, or from a molecule that the method binds by under 3kT. They haven't been checked against measurements, and aren't rates of growth or etching.", "tables": [{"of": "From the gas over the saddle. It's for a free site and an ideal gas at 1 Torr, and holds while adsorbed molecules mostly desorb again. None is given where they would mostly fill the site.", "rates": [{"celsius": 400, "log10_per_second": {"r²SCAN+rVV10": -4.9, "HSE06-D3(BJ)": -3.1, "rev-vdW-DF2": -5.4, "RPBE": -10.0, "ωB97M-V": -5.9}, "spread_in_decades": 2.8}, {"celsius": 550, "log10_per_second": {"r²SCAN+rVV10": -3.6, "HSE06-D3(BJ)": -2.1, "rev-vdW-DF2": -4.0, "RPBE": -7.8, "ωB97M-V": -4.4}, "spread_in_decades": 2.3}, {"celsius": 700, "log10_per_second": {"r²SCAN+rVV10": -2.7, "HSE06-D3(BJ)": -1.4, "rev-vdW-DF2": -3.0, "RPBE": -6.2, "ωB97M-V": -3.3}, "spread_in_decades": 1.9}]}, {"of": "From the adsorbed complex over the saddle. The molecule can desorb instead, so this doesn't rank gases by how readily they react.", "rates": [{"celsius": 400, "log10_per_second": {"r²SCAN+rVV10": 1.6, "HSE06-D3(BJ)": 1.7, "rev-vdW-DF2": 1.8, "RPBE": null, "ωB97M-V": 0.1}, "spread_in_decades": 1.7}, {"celsius": 550, "log10_per_second": {"r²SCAN+rVV10": 3.6, "HSE06-D3(BJ)": 3.7, "rev-vdW-DF2": 3.7, "RPBE": null, "ωB97M-V": 2.4}, "spread_in_decades": 1.3}, {"celsius": 700, "log10_per_second": {"r²SCAN+rVV10": 5.0, "HSE06-D3(BJ)": 5.0, "rev-vdW-DF2": 5.1, "RPBE": null, "ωB97M-V": 3.9}, "spread_in_decades": 1.2}]}, {"of": "Backwards from the path's end over the saddle.", "rates": [{"celsius": 400, "log10_per_second": {"r²SCAN+rVV10": -2.4, "HSE06-D3(BJ)": -2.7, "rev-vdW-DF2": -1.5, "RPBE": -1.2, "ωB97M-V": -4.3}, "spread_in_decades": 2.8}, {"celsius": 550, "log10_per_second": {"r²SCAN+rVV10": 0.3, "HSE06-D3(BJ)": 0.1, "rev-vdW-DF2": 1.0, "RPBE": 1.2, "ωB97M-V": -1.3}, "spread_in_decades": 2.3}, {"celsius": 700, "log10_per_second": {"r²SCAN+rVV10": 2.2, "HSE06-D3(BJ)": 1.9, "rev-vdW-DF2": 2.8, "RPBE": 2.9, "ωB97M-V": 0.8}, "spread_in_decades": 2.0}]}]}, "states": {"about": "All of these are r²SCAN+rVV10's, unless a key names another method. An atom's number is its place in the cell, and a bonded neighbour is any atom within about 1.3 times the sum of the covalent radii, which at a saddle can be a mere contact. Energies count from the surface before the step, with any arriving gas far away. An imaginary wavenumber is from DFT's curvature along a direction that the optimiser's model gave, so its size is a lower limit. Stiff vibrations are the harmonic ones above 1300 cm⁻¹, of the atoms around the reacting bonds alone. Bader's charges are left out where their basins were doubtful, and on a slab with covalent bonds between like atoms, where their signs can mislead. Löwdin's are on another scale, and are too positive by the electrons that their orbitals miss, as their mean shows. A slab's gap and edges are those of the whole thin slab at its k-points, surface states and underside included, so they aren't the material's own. Those points omit Γ, so they can overstate even the slab's gap, and serve only to compare states. Where a molecule has no bound empty level, its LUMO is a state of its box. The dipole is the whole cell's, and is positive where its positive end is on top.", "in_order": [{"state": "the surface before the step", "is": "a minimum", "bonded_neighbours_Å": {"As4": "Ga14 2.39, Ga13 2.52, As6 2.51", "Ga14": "As4 2.39, As31 2.41, As27 2.46"}, "loewdin_charges_e": {"As4": -0.03, "Ga14": 0.23, "mean of all atoms": 0.03}, "gap_eV": {"r²SCAN+rVV10": 1.57, "HSE06-D3(BJ)": 2.01}, "band_edges_from_the_vacuum_eV": {"r²SCAN+rVV10": {"highest_filled": -5.35, "lowest_empty": -3.77}, "HSE06-D3(BJ)": {"highest_filled": -5.56, "lowest_empty": -3.55}}, "dipole_e_Å": -0.84}, {"state": "the arriving gas", "is": "a molecule of Si₂H₆", "lengths_Å": {"Si125–Si126": 2.34}, "stiff_vibrations_per_cm": [2209, 2214, 2215, 2216, 2224, 2225], "bonded_neighbours_Å": {"Si125": "H130 1.48, H131 1.48, H132 1.48, Si126 2.34", "Si126": "H129 1.48, H128 1.48, H127 1.48, Si125 2.34"}, "loewdin_charges_e": {"Si125": 0.4, "Si126": 0.4, "mean of all atoms": 0.05}, "homo_lumo_gap_eV": {"r²SCAN+rVV10": 7.19, "HSE06-D3(BJ)": 7.45}}, {"state": "the adsorbed complex", "is": "a minimum off the path, the lowest that was found with the gas whole, which may lie at another site", "energy_eV": -0.59, "lengths_Å": {"Si125–Si126": 2.35, "H130–Ga17": 2.19, "H127–Ga14": 2.23}, "stiff_vibrations_per_cm": [2037, 2069, 2213, 2220, 2233, 2240], "bonded_neighbours_Å": {"Ga14": "As4 2.40, As31 2.41, As27 2.47", "Ga17": "As6 2.40, As31 2.41, As35 2.46", "Si125": "H132 1.48, H131 1.48, H130 1.51, Si126 2.35", "Si126": "H128 1.48, H129 1.48, H127 1.51, Si125 2.35", "H127": "Si126 1.51", "H130": "Si125 1.51"}, "loewdin_charges_e": {"Ga14": 0.2, "Ga17": 0.2, "Si125": 0.43, "Si126": 0.43, "H127": -0.1, "H130": -0.1, "mean of all atoms": 0.03}, "gap_eV": {"r²SCAN+rVV10": 1.61, "HSE06-D3(BJ)": 2.05}, "dipole_e_Å": -0.67}, {"state": "the path's start", "is": "a minimum", "energy_eV": -0.51, "lengths_Å": {"Si125–Ga14": 3.44, "Si126–As4": 4.7, "Si125–Si126": 2.34}}, {"state": "the saddle", "is": "a saddle", "energy_eV": 0.89, "lengths_Å": {"Si125–Ga14": 2.59, "Si126–As4": 2.49, "Si125–Si126": 2.68}, "angles_deg": {"Si126–Si125–Ga14": 88, "Si125–Si126–As4": 82}, "imaginary_wavenumber_per_cm": 243, "stiff_vibrations_per_cm": [1579, 2061, 2102, 2150, 2175, 2191], "bonded_neighbours_Å": {"As4": "Ga14 2.46, Ga13 2.51, As6 2.49, Si126 2.49", "Ga14": "H131 1.84, As31 2.43, As27 2.45, As4 2.46, Si125 2.59", "Si125": "H132 1.49, H130 1.49, H131 1.61, Ga14 2.59, Si126 2.68", "Si126": "H127 1.49, H128 1.50, H129 1.50, As4 2.49, Si125 2.68"}, "loewdin_charges_e": {"As4": 0.04, "Ga14": 0.15, "Si125": 0.25, "Si126": 0.46, "mean of all atoms": 0.03}, "gap_eV": {"r²SCAN+rVV10": 1.53, "HSE06-D3(BJ)": 1.96}, "dipole_e_Å": -0.84, "other_bonds_since_the_reactants": "Ga14–H131 formed"}, {"state": "the path's end", "is": "a minimum", "energy_eV": -1.12, "lengths_Å": {"Si125–Ga14": 2.39, "Si126–As4": 2.35, "Si125–Si126": 4.51}, "stiff_vibrations_per_cm": [2187, 2198, 2204, 2216, 2234, 2241], "bonded_neighbours_Å": {"As4": "Si126 2.35, As6 2.49, Ga13 2.50, Ga14 2.51", "Ga14": "Si125 2.39, As31 2.46, As27 2.50, As4 2.51", "Si125": "H131 1.49, H132 1.49, H130 1.49, Ga14 2.39", "Si126": "H129 1.48, H128 1.48, H127 1.48, As4 2.35"}, "loewdin_charges_e": {"As4": 0.04, "Ga14": 0.02, "Si125": 0.35, "Si126": 0.52, "mean of all atoms": 0.03}, "gap_eV": {"r²SCAN+rVV10": 1.56, "HSE06-D3(BJ)": 2.0}, "dipole_e_Å": -0.58}]}, "structures": {"about": "Positions in Å of the reacting groups and the atoms that hold them, with the vacuum along +z. The slab is periodic in its plane, so two bonded atoms may be printed a cell apart. The minima and saddles are r²SCAN+rVV10's.", "the path's start": "As4 8.07 6.71 15.61; As6 8.05 9.22 15.62; Ga13 6.11 6.19 14.11; Ga14 9.57 6.14 13.82; As27 10.06 3.97 12.74; As31 10.13 8.01 12.39; Si125 12.40 5.76 15.73; Si126 11.58 3.68 16.41; H127 11.81 2.63 15.37; H128 12.25 3.26 17.67; H129 10.11 3.80 16.64; H130 13.84 5.75 15.38; H131 11.66 6.22 14.50; H132 12.13 6.79 16.77", "the saddle": "As4 8.03 6.80 15.33; As6 8.01 9.27 15.62; Ga13 5.93 6.18 14.09; Ga14 9.90 6.09 13.91; As27 10.10 3.95 12.74; As31 10.16 7.99 12.41; Si125 11.18 5.89 16.16; Si126 8.80 5.55 17.34; H127 8.62 4.15 16.90; H128 9.76 5.65 18.49; H129 7.54 5.92 18.07; H130 12.24 4.86 16.35; H131 11.59 6.26 14.64; H132 11.69 7.18 16.69", "the path's end": "As4 8.05 6.81 15.22; As6 8.04 9.27 15.59; Ga13 5.95 6.17 14.02; Ga14 10.18 6.12 14.09; As27 10.08 4.00 12.77; As31 10.14 7.95 12.44; Si125 12.07 6.20 15.54; Si126 7.99 6.09 17.45; H127 7.91 4.61 17.42; H128 9.24 6.53 18.13; H129 6.81 6.66 18.12; H130 11.98 5.14 16.58; H131 13.33 5.99 14.77; H132 12.14 7.52 16.21"}, "run_times": ["relaxations with the learned potential PET-MAD and D3(BJ) (124 atoms): 31 s on 8 vCPUs (AMD EPYC).", "search for the step's paths with the learned potential PET-MAD and D3(BJ) (132 atoms): 9,863 s on 16 vCPUs (AMD EPYC).", "r²SCAN+rVV10 relaxation in our DFT code, with the learned potential PET-MAD choosing the steps, 4 runs (124 to 132 atoms): 70 to 174 s each on 16 vCPUs (AMD EPYC).", "r²SCAN+rVV10 single point in our DFT code, with a search for lower electronic states, 7 runs (124 to 132 atoms): 188 to 346 s each on 16 vCPUs (AMD EPYC, Intel Xeon).", "r²SCAN+rVV10 relaxation of a molecule in our DFT code, with the learned potential PET-MAD choosing the steps (8 atoms): 16 s on 8 vCPUs (AMD EPYC).", "r²SCAN+rVV10 single point of a molecule in our DFT code, with a search for lower electronic states, 2 runs (8 atoms): 19 to 25 s each on 8 vCPUs (AMD EPYC).", "r²SCAN+rVV10 search for saddles and their ends in our DFT code, with the learned potential PET-MAD choosing the steps (132 atoms): 2,770 s on 16 vCPUs (AMD EPYC).", "rev-vdW-DF2 single point of a molecule in our DFT code, with a search for lower electronic states (8 atoms): 11 s on 8 vCPUs (AMD EPYC).", "RPBE single point of a molecule in our DFT code, with a search for lower electronic states (8 atoms): 6 s on 8 vCPUs (AMD EPYC).", "HSE06-D3(BJ) single point of a molecule in our DFT code, with a search for lower electronic states (8 atoms): 13 s on 8 vCPUs (AMD EPYC).", "ωB97M-V single point of a molecule in our DFT code, with a search for lower electronic states (8 atoms): 54 s on 8 vCPUs (AMD EPYC).", "rev-vdW-DF2 single point in our DFT code, with a search for lower electronic states (124 atoms): 120 s on 16 vCPUs (AMD EPYC).", "RPBE single point in our DFT code, with a search for lower electronic states (124 atoms): 113 s on 16 vCPUs (AMD EPYC).", "HSE06-D3(BJ) single point in our DFT code, with a search for lower electronic states (124 atoms): 36 s on one H200.", "ωB97M-V single point in our DFT code, with a search for lower electronic states (124 atoms): 102 s on one H100.", "r²SCAN+rVV10 single point in our DFT code, with a search for lower electronic states (124 atoms): 642 s on 60 vCPUs (AMD EPYC).", "rev-vdW-DF2 single points on 3 structures in our DFT code, with a search for lower electronic states (132 atoms): 621 s on 16 vCPUs (AMD EPYC).", "RPBE single points on 3 structures in our DFT code, with a search for lower electronic states (132 atoms): 574 s on 16 vCPUs (AMD EPYC).", "HSE06-D3(BJ) single points on 3 structures in our DFT code, with a search for lower electronic states (132 atoms): 107 s on one H100.", "ωB97M-V single points on 3 structures in our DFT code, with a search for lower electronic states (132 atoms): 322 s on one H100.", "r²SCAN+rVV10 single points on 3 structures in our DFT code, with a search for lower electronic states (132 atoms): 4,608 s on 60 vCPUs (Intel Xeon).", "r²SCAN+rVV10 force constants by finite differences in our DFT code, 4 runs (124 to 132 atoms): 2,121 to 4,490 s each on 16 vCPUs (AMD EPYC, Intel Xeon).", "r²SCAN+rVV10 force constants by finite differences in our DFT code (8 atoms): 80 s on 8 vCPUs (AMD EPYC)."]}